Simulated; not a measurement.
{"formula": "CaBiO3", "space_group": "P2_1/c", "property": "orbital make-up of the electronic states", "method": {"name": "r²SCAN, with Löwdin's projections of the states", "program": "our DFT code", "known_error": "In our tests on 61 crystals, our DFT code and VASP agreed within 0.05 eV on a centre and 1 point on a share nine times in ten, but another choice of orbitals often changes a share by 10 to 60% of itself, and typically moves a centre by 0.1 eV, or by 0.3 for an early metal's d and 0.7 for a metal's p."}, "notes": ["Our DFT code projects the states on free atoms' orbitals, made orthogonal by Löwdin's method, and our own script averages over energy, so counts and shares are approximate.", "A shell's centre is the mean energy of the middle 80% of its filled states, over all its element's atoms, and its marks are the means around their 10% and 90% points. Its count includes its share of the bonds, so a formally empty shell has one too.", "What a shell has below the lowest energy that is counted, as in the 2s bands of N, O and F, is left out, so its count can be short.", "Energies are from the valence-band top, and states are counted down to −12 eV, or −17 for Bi 6s. A shell may have gaps between its marks, so its centre is a mean and needn't be a level. Weight in a distant band can pull a mark far out, and the centre too.", "The shares of the highest filled and the lowest empty state are means over any states that are degenerate with them. Those within 0.3 eV can differ, since a flatter band nearby can outweigh that state.", "The rest of the states lies in shells that aren't named, such as most elements' outer s, or in no orbital, as between the atoms. Most metals' empty p shells aren't projected on, so their neighbours' counts and shares take in part of that weight.", "The empty d shell of Ca is projected on for the shares, and not for the counts.", "The d shell of Ca is wide enough to take in part of the neighbours' states, so its weight in the filled states can be too high.", "These states are calculated without spin–orbit coupling, which would split Bi 6p.", "The remaining notes are on the crystal's structure and ground state.", "With spin–orbit coupling a gap in r²SCAN is usually too narrow, so it needn't be nearer the real one than the gap without."], "structure": {"cell": {"a": 5.744, "b": 6.015, "c": 10.077, "beta": 124.39}, "sites": [["Ca", "4e", 0.2279, 0.0564, 0.7441], ["Bi", "2a", 0, 0, 0], ["Bi", "2d", 0.5, 0, 0.5], ["O", "4e", 0.1397, 0.1802, 0.44], ["O", "4e", 0.2458, 0.7087, 0.4211], ["O", "4e", 0.3968, 0.0694, 0.2649]], "relaxed_in": "r²SCAN", "starting_structure": "a calculated one from the Materials Project"}, "values": {"filled_shells": {"Bi 6s": {"electrons_per_atom": 1.4, "centre_eV": -8.92, "lower_mark_eV": -10.7, "upper_mark_eV": -1.4}, "Bi 6p": {"electrons_per_atom": 1.2, "centre_eV": -4.52, "lower_mark_eV": -5.7, "upper_mark_eV": -3.0}, "O 2p": {"electrons_per_atom": 5.1, "centre_eV": -2.78, "lower_mark_eV": -5.4, "upper_mark_eV": -1.5}}, "shares_within_0.3_eV_of_the_valence_band_top_percent": {"O 2p": 73, "Bi 6s": 21, "Ca 3d": 2, "Bi 6p": 1, "the rest": 3}, "shares_within_0.3_eV_of_the_conduction_band_bottom_percent": {"O 2p": 48, "Bi 6s": 28, "Bi 6p": 13, "Ca 3d": 4, "the rest": 7}, "shares_of_the_highest_filled_state_percent": {"O 2p": 74, "Bi 6s": 21, "Ca 3d": 1, "Bi 6p": 1, "the rest": 3}, "shares_of_the_lowest_empty_state_percent": {"O 2p": 47, "Bi 6s": 27, "Bi 6p": 14, "Ca 3d": 4, "the rest": 8}}, "ground_state": {"method": "r²SCAN", "program": "our DFT code", "energy_above_hull_meV_per_atom": 20, "magnetic_order": "none"}, "notes_on_the_results": {"notes": ["The remaining notes are on the crystal's structure and ground state.", "The crystal lies 20 meV per atom above another structure of this formula, one from OQMD in space group R3.", "At its size, the gap in r²SCAN is typically 20 to 40% too narrow, by our tests, and can be under half the real one."]}, "run_times": {"this_property": ["Our DFT code, r²SCAN single point with density of states, 2 runs (20 atoms, 60 k-points, 630-point k-mesh for the density of states): 51 to 54 s each on 16 vCPUs (AMD EPYC).", "Of these, the runs added for the analysis of the shells used 14 vCPU-minutes.", "Of these, the runs added for the analysis of the band edges used 14 vCPU-minutes."]}}